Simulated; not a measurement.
{"formula": "TlNpSe2F", "space_group": "P2_1/m", "property": "magnetic ordering temperature, exchange couplings and magnons", "method": {"name": "r²SCAN linear response, with a classical Monte Carlo", "program": "The DFT code and UppASD 6.0.2", "known_error": "Our tests had too few crystals with such spins to give its error."}, "notes": ["These values belong to the calculated collinear order, which may well not be the real one, and another order would have others.", "The spins are turned slightly, with all the electrons free to relax, and the energy is mapped on E = −Σ J e·e over pairs of unit vectors, so a positive J favours parallel spins.", "The response is on a k-mesh of 40 points, with 212 empty bands and a smearing of 0.05 eV.", "The Curie–Weiss temperature is much rougher than an ordering temperature, and can have the wrong sign where couplings compete.", "With the same couplings, quantum spins S would have mean-field and Curie–Weiss temperatures (S + 1)/S times as large as these classical ones.", "The remaining notes are on the crystal's structure and ground state.", "A partly filled 5f shell has several states in r²SCAN, and a calculation can end in one that is up to 0.1 eV per atom above the lowest, with another gap and another ranking of the magnetic orders.", "The ground state's moments on neptunium are the spins alone, without the orbital moments that spin–orbit coupling brings. The real moments on neptunium, and their order, may be quite different, or they may vanish.", "r²SCAN puts the filled 5f levels of neptunium too high and the empty ones too low, so the real gap may be much wider than r²SCAN's.", "r²SCAN+rVV10 can choose the wrong magnetic order, or give one to a crystal that really has none."], "caution": "Some of these results are doubtful; see the notes after them.", "values": {"neel_temperature_K": null}, "structure": {"cell": {"a": 7.801, "b": 4.172, "c": 8.928, "beta": 106.5}, "sites": [["Tl", "2e", 0.2286, 0.25, 0.3131], ["Np", "2e", 0.3117, 0.25, 0.8189], ["Se", "2e", 0.6593, 0.25, 0.3821], ["Se", "2e", 0.6947, 0.25, 0.9605], ["F", "2e", 0.0331, 0.25, 0.7429]], "relaxed_in": "r²SCAN+rVV10", "starting_structure": "a calculated one from the Alexandria database"}, "ground_state": {"method": "r²SCAN+rVV10", "program": "dft", "energy_above_hull_meV_per_atom": 123, "magnetic_order": "antiferromagnetic"}, "notes_on_the_results": {"notes": ["Because of the f moments of Np, none of the figures below is given as a value.", "In this calculation it is an insulator. Its spins are Np 2.99 μB, with what they induce around them. Spin–orbit coupling is left out, and the functional describes the f moments of Np badly, so what follows may be far from the truth.", "The chief couplings in meV, each with the first atom's number of such neighbours and how their spins lie: Np–Np +4.51 (2 at 4.17 Å, parallel), +5.49 (2 at 4.25 Å, opposed), +0.17 (2 at 7.27 Å, opposed), −0.06 (2 at 8.92 Å, opposed), −0.02 (2 at 8.92 Å, parallel).", "All of one atom's couplings add up to: Np −2.41 meV. In such a sum each counts as positive where it favours this order. The model fades them out between 7 and 14 Å, and each sum is of the faded ones, though the chief couplings are given whole. In the model, parallel spins lie 11 meV per spin below this order, with the structure held.", "Cooled in UppASD, the model ends in another collinear order, 11 meV per spin below this order. In that state the Np–Np pairs at 4.25 Å that are opposed in this order have a mean cosine of +1.00, and the Np–Np pairs at 7.27 Å that are opposed in this order have a mean cosine of +1.00.", "In a classical Monte Carlo (UppASD) the cooled state orders at 8.2 K, against 77 K in mean field. That state isn't the collinear order that was calculated. Couplings from small turns may not hold so far from the calculated order, so they suggest only that turning some spins would lower it. Its couplings of over a twentieth of the strongest join the spins only into chains. The Monte Carlo's figure then rests on what little holds the order together, and on the shape of the sample that was simulated, so it isn't given as a value. Whether and where the real crystal orders would also depend on quantum fluctuations and on the anisotropy, which is left out. The Curie–Weiss temperature is +77 K for these classical spins.", "In our tests this response put near neighbours' couplings up to about 4 meV too far in favour of the order that it started from. With couplings as weak as these, that can decide whether the order is stable, and raise its temperature and its magnons' energies and speeds."]}, "run_times": {"this_property": ["r²SCAN single point (20 atoms, 30 k-points, spin-polarised, light settings): 74 s on 16 vCPUs (Intel Xeon).", "r²SCAN single point with exchange couplings (20 atoms, 40 k-points, spin-polarised): 11 min on 32 vCPUs (Intel Xeon).", "UppASD, classical Heisenberg Monte Carlo temperature scan with the model's ground state (4 spins and 156 couplings per cell, supercells of some thousands of spins): 23 s on 16 vCPUs (AMD EPYC).", "Together these used 6.1 vCPU-hours."]}}